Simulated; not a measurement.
{"formula": "Cu2ZrTeSeS", "space_group": "C2/m", "property": "band gap", "method": {"name": "HSE06, without phonons or spin–orbit coupling, but for the values that name the coupling", "program": "dft", "known_error": "In our tests on nine compounds of Cu with an early transition metal, HSE06 was usually too wide, by 0.3 eV on average, and in two such oxides of Ag it was within 0.25."}, "notes": ["The change that spin–orbit coupling makes to the gap is from HSE06 made self-consistent with it.", "Coordinates of k are in the reciprocal axes of the conventional cell."], "values": {"band_gap_eV": 0.73, "gap_type": "indirect", "valence_top_at": "zone-boundary point k = (1, 0, 0)", "conduction_bottom_at": "zone-boundary point k = (0, 0, 0.5)", "least_direct_gap_eV": 0.86, "least_direct_gap_at": "zone-boundary point k = (1, 0, 0)", "band_gap_with_spin_orbit_eV": 0.72, "least_direct_gap_with_spin_orbit_eV": 0.86}, "structure": {"cell": {"a": 19.241, "b": 3.913, "c": 6.917, "beta": 96.8}, "sites": [["Cu", "4i", 0.0418, 0, 0.1625], ["Cu", "4i", 0.2861, 0, 0.5693], ["Zr", "4i", 0.3543, 0, 0.9557], ["Te", "4i", 0.4197, 0, 0.6145], ["Se", "4i", 0.2467, 0, 0.2179], ["S", "4i", 0.0841, 0, 0.8671]], "relaxed_in": "r²SCAN", "starting_structure": "a calculated one from the Open Quantum Materials Database"}, "ground_state": {"method": "r²SCAN", "program": "dft", "energy_above_hull_meV_per_atom": 45, "band_gap_eV": 0.29, "band_gap_with_spin_orbit_eV": 0.29, "magnetic_order": "none"}, "notes_on_the_results": {"notes": ["The coupling changes the ground state's gap by at most a third, and on average narrows its direct gaps by under a third of the least one, so the bands are taken not to be inverted by it."]}, "run_times": {"this_property": ["HSE06 single point with band energies, 6 runs (12 atoms): from 14 s (25 k-points, bands at 7 k-points) to 57 s (64 k-points, bands at 5 k-points) on 16 vCPUs, summing to 3.5 min.", "HSE06 single point, 3 runs (12 atoms): from 17 s (36 k-points) to 48 s (64 k-points) on 16 vCPUs, summing to 85 s.", "HSE06+SOC single point with band energies, 2 runs (12 atoms, 36 k-points): 72 s (bands at 1 k-point) and 3.2 min (bands at 5 k-points) on 32 vCPUs.", "Together these used 3.7 vCPU-hours."]}}